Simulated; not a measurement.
{"formula": "SrY2Se4", "space_group": "Cmcm", "property": "lattice thermal conductivity", "of": {"temperature_K": 600}, "method": {"name": "the phonons' Boltzmann equation with three-phonon, four-phonon and isotope scattering, and wave-like tunnelling between branches, on forces from r²SCAN+rVV10", "program": "The DFT code, phono3py 4.13 and FourPhonon 1.3, with our own scripts for the force constants", "known_error": "In our test of r²SCAN near 300 K on 7 crystals with such strongly damped phonons, it was typically a factor of 1.4 from the measured value, and mostly too low."}, "notes": ["The crystal is taken as perfectly ordered, and any mixing of its elements on one kind of site, as in a solid solution, would usually lower the conductivity, and greatly if their masses differ widely.", "The conductivity is a mean over directions, for the perfect lattice as it is at 0 K, whether or not that survives to this temperature.", "The force constants were fitted to the forces in 100 randomly displaced supercells, with Born charges found by perturbation theory with r²SCAN.", "The strongest bonds set the cubic forces' share, which says little of a loosely held atom.", "The carriers' medians are weighted by the heat that each mode carries, and that of the free path needn't be the product of the other two. These medians follow whichever modes still carry the heat, so more scattering can raise them.", "Branches are counted from the lowest at each wavevector.", "The phonons' mesh has 650 wavevectors, and a listed mode's share of the heat is that of all its equivalent wavevectors together. The modes nearest Γ also stand for the longer waves that the mesh misses, so their shares, and those of the lowest frequencies, depend on the mesh. The four-phonon rates are sampled at random, so the lifetime and share of a mode that is scattered mostly that way can be far off.", "Tunnelling between branches is in the conductivity, and is left out of the shares of the heat and of the medians.", "An element's sites are numbered in the order in which the structure lists them.", "Wavevectors q are in the reciprocal axes of the conventional cell.", "The remaining notes are on the crystal's structure and ground state.", "The gap in r²SCAN+rVV10 is typically 20 to 30% too narrow, by our tests."], "caution": "Some of these results are doubtful; see the notes after them.", "structure": {"cell": {"a": 4.111, "b": 13.48, "c": 13.97}, "sites": [["Sr", "4c", 0, 0.1124, 0.25], ["Y", "8f", 0, 0.3655, 0.0687], ["Se", "4a", 0, 0, 0], ["Se", "4c", 0, 0.4478, 0.25], ["Se", "8f", 0, 0.2712, 0.616]], "relaxed_in": "r²SCAN+rVV10", "starting_structure": "a calculated one from the Alexandria database"}, "values": {"conductivity_W_per_m_K": 1.1, "conductivity_by_axis_W_per_m_K": {"a": 1.3, "b": 1.1, "c": 0.91}, "isotopically_pure_conductivity_W_per_m_K": 1.1, "conductivity_in_100_nm_grains_W_per_m_K": 0.95, "conductivity_by_axis_within_one_100_nm_grain_W_per_m_K": {"a": 1.2, "b": 0.87, "c": 0.8}, "frequency_below_which_heat_is_carried_in_100_nm_grains_cm-1": {"50%": 65, "90%": 176}, "percent_of_heat_by_the_lowest_three_branches_in_100_nm_grains": 27, "lattice_thermal_diffusivity_mm2_per_s": 0.73, "isochoric_heat_capacity_MJ_per_m3_K": 1.48, "heat_carriers": {"median_free_path_nm": 4.2, "median_speed_km_per_s": 1.9, "median_lifetime_ps": 2.4, "percent_of_heat_capacity_that_carries_half_the_heat": 2.2}, "frequency_below_which_heat_is_carried_cm-1": {"50%": 54, "90%": 165}, "percent_of_heat_by_frequency_cm-1": {"0 to 20": 10, "20 to 40": 30, "40 to 60": 15, "60 to 80": 13, "80 to 100": 10, "100 to 120": 6, "120 to 140": 4, "140 to 160": 2, "160 to 180": 3, "180 to 200": 3, "over 200": 5}, "percent_of_heat_by_branch": {"1": 11, "2": 10, "3": 9, "4": 21, "5": 3, "6": 4, "7 to 42": 42}, "modes_that_carry_the_most_heat": [{"branch": 4, "at": "q = (0, 1/5, 0)", "equivalent_wavevectors": 2, "frequency_cm-1": 21, "speed_km_per_s": 4.2, "lifetime_ps": 44, "percent_of_heat": 5.4}, {"branch": 4, "at": "q = (1/13, 0, 0)", "equivalent_wavevectors": 2, "frequency_cm-1": 30, "speed_km_per_s": 4.7, "lifetime_ps": 13, "percent_of_heat": 2.6}, {"branch": 4, "at": "q = (1/13, 1/5, 1/5)", "equivalent_wavevectors": 8, "frequency_cm-1": 42, "speed_km_per_s": 4.3, "lifetime_ps": 5.5, "percent_of_heat": 2.4}, {"branch": 3, "at": "q = (0, 0, 1/5)", "equivalent_wavevectors": 2, "frequency_cm-1": 20, "speed_km_per_s": 4.1, "lifetime_ps": 20, "percent_of_heat": 2.2}, {"branch": 4, "at": "q = (0, 1/5, 1/5)", "equivalent_wavevectors": 4, "frequency_cm-1": 29, "speed_km_per_s": 3.8, "lifetime_ps": 12, "percent_of_heat": 2.1}, {"branch": 1, "at": "q = (0, 1/5, 1/5)", "equivalent_wavevectors": 4, "frequency_cm-1": 14, "speed_km_per_s": 1.9, "lifetime_ps": 43, "percent_of_heat": 2.0}, {"branch": 4, "at": "q = (1/13, 0, 1/5)", "equivalent_wavevectors": 4, "frequency_cm-1": 35, "speed_km_per_s": 4.4, "lifetime_ps": 6.7, "percent_of_heat": 1.8}, {"branch": 4, "at": "q = (1/13, 1/5, 0)", "equivalent_wavevectors": 4, "frequency_cm-1": 38, "speed_km_per_s": 4.6, "lifetime_ps": 5.7, "percent_of_heat": 1.7}], "heat_capacity_weighted_anharmonic_linewidth_percent_of_frequency": 5.3, "that_linewidth_without_four_phonon_scattering_percent": 3.1, "cubic_forces_at_classical_thermal_displacements_percent_of_harmonic": 27, "four_phonon_percent_of_heat_carrying_phonons_scattering": 25, "tunnelling_percent_of_conductivity": 26}, "ground_state": {"method": "r²SCAN+rVV10", "program": "dft", "energy_above_hull_meV_per_atom": 13, "magnetic_order": "none"}, "notes_on_the_results": {"notes": ["The conductivity would be 39% higher without four-phonon scattering, and 1% lower in the relaxation-time approximation.", "Our own correction for the longest sound waves, which phono3py's mesh samples poorly, gives 8% of the conductivity.", "The grains' walls are taken to scatter every phonon. The conductivity in grains includes 0.28 W/(m K) of tunnelling, which was calculated again with the walls' scattering added to the modes' widths. The values by axis within one grain include tunnelling.", "Tunnelling isn't calculated again for the mean values without four-phonon scattering and with one isotope of each element, but is held at 0.28 W/(m K).", "By the fitted force constants, the lowest optical mode at Γ is 10 cm⁻¹, with 60% of its kinetic energy on Se (38% on Se1 and 20% on Se3), 20% on Y and 20% on Sr; and the lowest mode of the waves that double the cell, at q = (0, 0, 1/2), is 21 cm⁻¹, moving the atoms mostly along b, with 57% of its kinetic energy on Se (27% on Se3 and 22% on Se1), 31% on Y and 12% on Sr. Under 40 cm⁻¹ the fit can be off by tens of cm⁻¹, and can hide a weak instability. A mode can be low because its atoms are heavy, so these shares needn't show which atom is held most loosely.", "At 600 K its phonons are strongly damped. Heat then also shifts their frequencies, which is left out, and can change the value by a third or more.", "In its harmonic spectrum, by frozen waves, a mode at Γ or on the zone's boundary is too soft, beside the calculation's noise, to be sure of its frequency or that it's real.", "The remaining notes are on the crystal's structure and ground state.", "The crystal lies 13 meV per atom above another structure of this formula, one from the Materials Project in space group Pnma."]}, "run_times": {"this_property": ["Drawing of randomly displaced supercells: 2 s on 4 vCPUs (Intel Xeon).", "r²SCAN+rVV10 single point, 104 runs: from 9 s (70 atoms, 2 k-points) to 1.8 min (70 atoms, 2×2×2 k-mesh) on 16 vCPUs, summing to 39 min.", "r²SCAN DFPT permittivity and Born charges with their ground state (14 atoms, 48 k-points, further k-points of its own for the field's response): 58 s on 16 vCPUs (AMD EPYC).", "phono3py and FourPhonon, phonon Boltzmann transport with three-phonon scattering and randomly sampled four-phonon processes, after a fit of force constants to given forces (14 atoms, 650 three-phonon q-points): 3.8 min on 16 vCPUs (Intel Xeon).", "Together these used 12 vCPU-hours."]}}